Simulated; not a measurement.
{"formula": "Y2CoSn2", "space_group": "C2/m", "property": "electric field gradients and quadrupole couplings", "method": {"name": "r²SCAN", "program": "dft", "known_error": "In our tests on 74 crystals, none a known magnet or with a U, 83 quadrupole couplings lay typically 10% from the measured ones, but small ones can be far off, and in four salts with nearly degenerate d orbitals Fe's Mössbauer splittings were mostly 1.6 to 3 times too large."}, "notes": ["The gradients are for atoms at rest. Vzz is the tensor's principal value of largest size. A coupling is the size of eQVzz/h, for the isotope's tabulated quadrupole moment Q (Stone, IAEA, INDC(NDS)-0833, 2021). A site's number counts its element's sites in the structure's order.", "Spin–orbit coupling is left out, which can move the gradients at and beside Sn. In our tests it moved some heavy elements' by next to nothing, and Bi's in Bi₂Se₃ by over half.", "The gradients are those of the magnetic state, whose order, uneven filling of the orbitals or slight distortion can give a site a gradient or an asymmetry that the structure's symmetry forbids. Where it makes a site's atoms differ, the largest is given. An NQR line leaves out the hyperfine field of that order, which would split it.", "The remaining notes are on the crystal's structure and ground state.", "r²SCAN puts the magnetic metals Cr, Fe and Co too low in energy beside many of their compounds, so one that has been made can seem unstable, most of all where that element is among its competing phases.", "r²SCAN can give a metal moments that are too large, or that the real one lacks, and can choose the wrong order."], "caution": "Some of these results are doubtful; see the notes after them.", "values": {"sites": {"Y1": {"Vzz_1e21_V_per_m2": -4.11, "asymmetry": 0.36}, "Y2": {"Vzz_1e21_V_per_m2": -1.0, "asymmetry": 0.18}, "Co": {"Vzz_1e21_V_per_m2": 0.98, "asymmetry": 0.75, "Vzz_axis": "at 73° to its shortest bond (to Sn)", "isotope": "59Co", "quadrupole_coupling_size_MHz": 9.91, "highest_NQR_line_MHz": 2.0}, "Sn1": {"Vzz_1e21_V_per_m2": 19.0, "asymmetry": 0.07}, "Sn2": {"Vzz_1e21_V_per_m2": 16.3, "asymmetry": 0.1}}}, "structure": {"cell": {"a": 10.976, "b": 4.382, "c": 10.911, "beta": 116.53}, "sites": [["Y", "4i", 0.0002, 0, 0.1691], ["Y", "4i", 0.1879, 0, 0.6222], ["Co", "4i", 0.2804, 0, 0.1708], ["Sn", "4i", 0.3377, 0, 0.9436], ["Sn", "4i", 0.4747, 0, 0.6195]], "relaxed_in": "r²SCAN", "starting_structure": "a calculated one from the Open Quantum Materials Database"}, "ground_state": {"method": "r²SCAN", "program": "dft", "energy_above_hull_meV_per_atom": 62, "magnetic_order": "antiferromagnetic"}, "notes_on_the_results": {"notes": ["By Löwdin's projections, Co's d orbitals hold 7.88 electrons, and dxy + dx²−y² − (dxz + dyz)/2 − dz² is −0.02, with z along the axis of Vzz. These counts move charge from anions to cations, so they compare only between sites with like neighbours, and to about 0.03 electron. A positive imbalance makes Vzz more positive, but uneven p orbitals, which aren't counted, often outweigh it.", "At Y1, Y2, Sn1 and Sn2, a coarser mesh of k-points may change the gradient by up to a quarter, or by 0.04 × 10²¹ V/m² where it is small."]}, "run_times": {"this_property": ["r²SCAN single point with electric field gradients, 2 runs (20 atoms, spin-polarised): 3.8 min (200 k-points) and 11 min (462 k-points) on 16 vCPUs (AMD EPYC).", "r²SCAN single point (20 atoms, 200 k-points, spin-polarised): 5.4 min on 16 vCPUs (AMD EPYC).", "Together these used 5.5 vCPU-hours."]}}